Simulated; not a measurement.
{"material": "amorphous Ge₂Nd₂O₇ on 4H-SiC", "family": "amorphous insulators on GaN and silicon carbide", "design": {"channel": "4H-SiC", "host": "Ge", "guest": "Nd", "share": 0.5, "nitrogen": 0}, "what": "one periodic stack of amorphous Ge₂Nd₂O₇ and 4H-SiC(0001), with two interfaces", "formula": "Nd18C120Ge18H24O75Si120", "method": "Quenched from the melt with the learned potential PET-MAD, and partly relaxed in r²SCAN (our DFT code) with the channel's inner planes held. The barriers use this stack's line-up, HSE06 edges for the channel, and dielectric-dependent PBE0 edges for the vibrating glass. The channel is two mirrored halves, whose backs are capped with hydrogen and face each other across a gap.", "check_against_measurements": {"summary": "Barriers for holes were compared with 18 photoemission values from three groups, mostly of simple oxides on GaN. A change of insulator within one group's values was 0.63 eV off, against 1.03 eV for predicting no change, but among the metal oxides alone it was hardly better than predicting no change. Barriers for electrons failed the same check (1.6 eV off, no better than no change), and oxynitrides, the interface's own dipole and the other properties are unchecked.", "properties": {"barrier for holes": {"bar": "missed, with an error in a change of 0.63 eV, where 0.5 was allowed and predicting no change gives 1.03", "least_change_taken_as_resolved": "0.65 eV"}}, "failed": {"barrier for electrons": "an error in a change of 1.63 eV, against a bar of 0.50 and 1.60 for predicting no change"}}, "known_limit": "Against 12 measured cases on GaN and SiC, ten of this method's conduction edges were within about 0.8 eV, as often high as low. MgO's was about 3 eV too low, and that of an oxide of Al and Ti 1.5 eV too high. So a change in the barrier for electrons between insulators was no better than predicting none. Where our DFT code holds a lanthanide's 4f shell in the core, it uses pslibrary's PAW files with an added f projector. That projector was set by agreement with VASP, so a repeat in VASP isn't wholly independent.", "caveats": ["The learned potential treated Nd as La. DFT has Nd with its 4f shell in the core, so the edges leave out any 4f levels.", "By our own rule, a cell is partly crystallised if its cations' strongest Bragg peak is over half a perfect crystal's. Glassy ones have 0.15 to 0.4 of it, and some lie between.", "The hybrid's gaps of these glasses can miss those of real films by about 2 eV either way. Silica's is 9.9 eV against a measured 8.9 (Afanas'ev and Stesmans, 2000), and MgO's barriers on GaN are 2.3 eV for holes and 0.1 for electrons, against a measured 1.2 and 2.8 (Supardan and colleagues, 2019)."], "quench_ps": 13.8, "partly_crystallised": false, "strongest_bragg_peak_of_the_cations": 0.193, "barriers_ev": {"electrons": null, "holes": null}, "r2scan_gap_at_one_k_point_ev": 0.001, "largest_force_left_ev_angstrom": 0.334, "structure_from_learned_potential": {"lattice_angstrom": [[9.228, 5.328, 0.0], [-9.228, 5.328, 0.0], [0.0, 0.0, 46.756]], "sites_fractional": [["Si", 0.0009, 0.5019, 0.5853], ["Si", 0.1635, 0.8282, 0.5866], ["Si", 0.0006, 0.0014, 0.5848], ["Si", 0.1648, 0.3343, 0.5844], ["Si", 0.3345, 0.6657, 0.5875], ["Si", 0.3326, 0.1705, 0.5868], ["Si", 0.4986, 0.5008, 0.5874], ["Si", 0.6714, 0.8345, 0.5842], ["Si", 0.5007, 0.9965, 0.5869], ["Si", 0.6622, 0.3303, 0.5885], ["Si", 0.8334, 0.6693, 0.5869], ["Si", 0.8353, 0.1693, 0.5862], ["C", 0.1679, 0.6658, 0.5724], ["C", 0.3327, 0.0001, 0.5739], ["C", 0.1665, 0.1678, 0.5722], ["C", 0.3328, 0.4997, 0.5724], ["C", 0.5013, 0.832, 0.5725], ["C", 0.5004, 0.3342, 0.5732], ["C", 0.6669, 0.6651, 0.5724], ["C", 0.8356, 0.0043, 0.5717], ["C", 0.6666, 0.1667, 0.5737], ["C", 0.8308, 0.4998, 0.5743], ["C", 0.9993, 0.833, 0.5723], ["C", 0.9985, 0.3346, 0.5716], ["Si", 0.1672, 0.6665, 0.5324], ["Si", 0.3332, 0.0001, 0.5331], ["Si", 0.167, 0.1668, 0.5321], ["Si", 0.3335, 0.5003, 0.5325], ["Si", 0.4998, 0.8329, 0.5325], ["Si", 0.5003, 0.3335, 0.5329], ["Si", 0.6665, 0.6658, 0.5324], ["Si", 0.8337, 0.0012, 0.5319], ["Si", 0.6664, 0.1668, 0.5329], ["Si", 0.8322, 0.4999, 0.533], ["Si", 0.9997, 0.833, 0.5323], ["Si", 0.9996, 0.3336, 0.5319], ["C", 0.1667, 0.5, 0.5189], ["C", 0.3333, 0.8333, 0.5189], ["C", 0.1667, 1.0, 0.5189], ["C", 0.3333, 0.3333, 0.5189], ["C", 0.5, 0.6667, 0.5189], ["C", 0.5, 0.1667, 0.5189], ["C", 0.6667, 0.5, 0.5189], ["C", 0.8333, 0.8333, 0.5189], ["C", 0.6667, 1.0, 0.5189], ["C", 0.8333, 0.3333, 0.5189], ["C", 0.0, 0.6667, 0.5189], ["C", 0.0, 0.1667, 0.5189], ["Si", 0.1667, 0.5, 0.4784], ["Si", 0.3333, 0.8333, 0.4784], ["Si", 0.1667, 1.0, 0.4784], ["Si", 0.3333, 0.3333, 0.4784], ["Si", 0.5, 0.6667, 0.4784], ["Si", 0.5, 0.1667, 0.4784], ["Si", 0.6667, 0.5, 0.4784], ["Si", 0.8333, 0.8333, 0.4784], ["Si", 0.6667, 1.0, 0.4784], ["Si", 0.8333, 0.3333, 0.4784], ["Si", 0.0, 0.6667, 0.4784], ["Si", 0.0, 0.1667, 0.4784], ["C", 0.1667, 0.6667, 0.4649], ["C", 0.3333, 0.0, 0.4649], ["C", 0.1667, 0.1667, 0.4649], ["C", 0.3333, 0.5, 0.4649], ["C", 0.5, 0.8333, 0.4649], ["C", 0.5, 0.3333, 0.4649], ["C", 0.6667, 0.6667, 0.4649], ["C", 0.8333, 0.0, 0.4649], ["C", 0.6667, 0.1667, 0.4649], ["C", 0.8333, 0.5, 0.4649], ["C", 0.0, 0.8333, 0.4649], ["C", 0.0, 0.3333, 0.4649], ["Si", 0.1667, 0.6667, 0.4245], ["Si", 0.3333, 0.0, 0.4245], ["Si", 0.1667, 0.1667, 0.4245], ["Si", 0.3333, 0.5, 0.4245], ["Si", 0.5, 0.8333, 0.4245], ["Si", 0.5, 0.3333, 0.4245], ["Si", 0.6667, 0.6667, 0.4245], ["Si", 0.8333, 0.0, 0.4245], ["Si", 0.6667, 0.1667, 0.4245], ["Si", 0.8333, 0.5, 0.4245], ["Si", 0.0, 0.8333, 0.4245], ["Si", 0.0, 0.3333, 0.4245], ["C", 1.0, 0.5, 0.4112], ["C", 0.1667, 0.8333, 0.4112], ["C", 0.0, 0.0, 0.4112], ["C", 0.1667, 0.3333, 0.4112], ["C", 0.3333, 0.6667, 0.4112], ["C", 0.3333, 0.1667, 0.4112], ["C", 0.5, 0.5, 0.4112], ["C", 0.6667, 0.8333, 0.4112], ["C", 0.5, 1.0, 0.4112], ["C", 0.6667, 0.3333, 0.4112], ["C", 0.8333, 0.6667, 0.4112], ["C", 0.8333, 0.1667, 0.4112], ["Si", 1.0, 0.5, 0.3707], ["Si", 0.1667, 0.8333, 0.3707], ["Si", 0.0, 0.0, 0.3707], ["Si", 0.1667, 0.3333, 0.3707], ["Si", 0.3333, 0.6667, 0.3707], ["Si", 0.3333, 0.1667, 0.3707], ["Si", 0.5, 0.5, 0.3707], ["Si", 0.6667, 0.8333, 0.3707], ["Si", 0.5, 1.0, 0.3707], ["Si", 0.6667, 0.3333, 0.3707], ["Si", 0.8333, 0.6667, 0.3707], ["Si", 0.8333, 0.1667, 0.3707], ["C", 0.1667, 0.6667, 0.3572], ["C", 0.3333, 0.0, 0.3572], ["C", 0.1667, 0.1667, 0.3572], ["C", 0.3333, 0.5, 0.3572], ["C", 0.5, 0.8333, 0.3572], ["C", 0.5, 0.3333, 0.3572], ["C", 0.6667, 0.6667, 0.3572], ["C", 0.8333, 0.0, 0.3572], ["C", 0.6667, 0.1667, 0.3572], ["C", 0.8333, 0.5, 0.3572], ["C", 0.0, 0.8333, 0.3572], ["C", 0.0, 0.3333, 0.3572], ["H", 0.1667, 0.6667, 0.3343], ["H", 0.3333, 0.0, 0.3343], ["H", 0.1667, 0.1667, 0.3343], ["H", 0.3333, 0.5, 0.3343], ["H", 0.5, 0.8333, 0.3343], ["H", 0.5, 0.3333, 0.3343], ["H", 0.6667, 0.6667, 0.3343], ["H", 0.8333, 0.0, 0.3343], ["H", 0.6667, 0.1667, 0.3343], ["H", 0.8333, 0.5, 0.3343], ["H", 0.0, 0.8333, 0.3343], ["H", 0.0, 0.3333, 0.3343], ["Si", 0.0003, 0.503, 0.9994], ["Si", 0.1645, 0.8309, 0.9996], ["Si", 0.001, 0.0036, 0.9983], ["Si", 0.1676, 0.3331, 0.0006], ["Si", 0.3298, 0.6634, 0.0001], ["Si", 0.3323, 0.1712, 0.9991], ["Si", 0.4998, 0.5019, 1.0], ["Si", 0.663, 0.8329, 0.0006], ["Si", 0.4963, 0.0006, 0.0002], ["Si", 0.6642, 0.3322, 0.9989], ["Si", 0.8323, 0.6736, 0.9987], ["Si", 0.8243, 0.1663, 0.0009], ["C", 0.1655, 0.6657, 0.014], ["C", 0.3305, 0.001, 0.013], ["C", 0.1653, 0.1666, 0.0139], ["C", 0.3329, 0.5005, 0.0142], ["C", 0.4964, 0.8329, 0.013], ["C", 0.5005, 0.3351, 0.0132], ["C", 0.6666, 0.6689, 0.0138], ["C", 0.8314, 0.001, 0.0129], ["C", 0.6611, 0.1668, 0.0145], ["C", 0.8318, 0.503, 0.0114], ["C", 0.9991, 0.8354, 0.0128], ["C", 0.9969, 0.3334, 0.0129], ["Si", 0.1664, 0.6663, 0.0539], ["Si", 0.3327, 0.0004, 0.0534], ["Si", 0.1664, 0.1662, 0.0537], ["Si", 0.3333, 0.5, 0.0539], ["Si", 0.4992, 0.8332, 0.0536], ["Si", 0.5, 0.3334, 0.0534], ["Si", 0.667, 0.667, 0.0538], ["Si", 0.8335, 0.0002, 0.0534], ["Si", 0.6654, 0.1667, 0.0542], ["Si", 0.833, 0.5008, 0.0529], ["Si", 0.9998, 0.8339, 0.0532], ["Si", 0.9996, 0.3335, 0.0535], ["C", 0.1667, 0.5, 0.0672], ["C", 0.3333, 0.8333, 0.0672], ["C", 0.1667, 1.0, 0.0672], ["C", 0.3333, 0.3333, 0.0672], ["C", 0.5, 0.6667, 0.0672], ["C", 0.5, 0.1667, 0.0672], ["C", 0.6667, 0.5, 0.0672], ["C", 0.8333, 0.8333, 0.0672], ["C", 0.6667, 1.0, 0.0672], ["C", 0.8333, 0.3333, 0.0672], ["C", 0.0, 0.6667, 0.0672], ["C", 0.0, 0.1667, 0.0672], ["Si", 0.1667, 0.5, 0.1077], ["Si", 0.3333, 0.8333, 0.1077], ["Si", 0.1667, 1.0, 0.1077], ["Si", 0.3333, 0.3333, 0.1077], ["Si", 0.5, 0.6667, 0.1077], ["Si", 0.5, 0.1667, 0.1077], ["Si", 0.6667, 0.5, 0.1077], ["Si", 0.8333, 0.8333, 0.1077], ["Si", 0.6667, 1.0, 0.1077], ["Si", 0.8333, 0.3333, 0.1077], ["Si", 0.0, 0.6667, 0.1077], ["Si", 0.0, 0.1667, 0.1077], ["C", 0.1667, 0.6667, 0.1212], ["C", 0.3333, 0.0, 0.1212], ["C", 0.1667, 0.1667, 0.1212], ["C", 0.3333, 0.5, 0.1212], ["C", 0.5, 0.8333, 0.1212], ["C", 0.5, 0.3333, 0.1212], ["C", 0.6667, 0.6667, 0.1212], ["C", 0.8333, 0.0, 0.1212], ["C", 0.6667, 0.1667, 0.1212], ["C", 0.8333, 0.5, 0.1212], ["C", 0.0, 0.8333, 0.1212], ["C", 0.0, 0.3333, 0.1212], ["Si", 0.1667, 0.6667, 0.1616], ["Si", 0.3333, 0.0, 0.1616], ["Si", 0.1667, 0.1667, 0.1616], ["Si", 0.3333, 0.5, 0.1616], ["Si", 0.5, 0.8333, 0.1616], ["Si", 0.5, 0.3333, 0.1616], ["Si", 0.6667, 0.6667, 0.1616], ["Si", 0.8333, 0.0, 0.1616], ["Si", 0.6667, 0.1667, 0.1616], ["Si", 0.8333, 0.5, 0.1616], ["Si", 0.0, 0.8333, 0.1616], ["Si", 0.0, 0.3333, 0.1616], ["C", 1.0, 0.5, 0.1749], ["C", 0.1667, 0.8333, 0.1749], ["C", 0.0, 0.0, 0.1749], ["C", 0.1667, 0.3333, 0.1749], ["C", 0.3333, 0.6667, 0.1749], ["C", 0.3333, 0.1667, 0.1749], ["C", 0.5, 0.5, 0.1749], ["C", 0.6667, 0.8333, 0.1749], ["C", 0.5, 1.0, 0.1749], ["C", 0.6667, 0.3333, 0.1749], ["C", 0.8333, 0.6667, 0.1749], ["C", 0.8333, 0.1667, 0.1749], ["Si", 1.0, 0.5, 0.2154], ["Si", 0.1667, 0.8333, 0.2154], ["Si", 0.0, 0.0, 0.2154], ["Si", 0.1667, 0.3333, 0.2154], ["Si", 0.3333, 0.6667, 0.2154], ["Si", 0.3333, 0.1667, 0.2154], ["Si", 0.5, 0.5, 0.2154], ["Si", 0.6667, 0.8333, 0.2154], ["Si", 0.5, 1.0, 0.2154], ["Si", 0.6667, 0.3333, 0.2154], ["Si", 0.8333, 0.6667, 0.2154], ["Si", 0.8333, 0.1667, 0.2154], ["C", 0.1667, 0.6667, 0.2289], ["C", 0.3333, 0.0, 0.2289], ["C", 0.1667, 0.1667, 0.2289], ["C", 0.3333, 0.5, 0.2289], ["C", 0.5, 0.8333, 0.2289], ["C", 0.5, 0.3333, 0.2289], ["C", 0.6667, 0.6667, 0.2289], ["C", 0.8333, 0.0, 0.2289], ["C", 0.6667, 0.1667, 0.2289], ["C", 0.8333, 0.5, 0.2289], ["C", 0.0, 0.8333, 0.2289], ["C", 0.0, 0.3333, 0.2289], ["H", 0.1667, 0.6667, 0.2518], ["H", 0.3333, 0.0, 0.2518], ["H", 0.1667, 0.1667, 0.2518], ["H", 0.3333, 0.5, 0.2518], ["H", 0.5, 0.8333, 0.2518], ["H", 0.5, 0.3333, 0.2518], ["H", 0.6667, 0.6667, 0.2518], ["H", 0.8333, 0.0, 0.2518], ["H", 0.6667, 0.1667, 0.2518], ["H", 0.8333, 0.5, 0.2518], ["H", 0.0, 0.8333, 0.2518], ["H", 0.0, 0.3333, 0.2518], ["O", 0.2569, 0.0163, 0.8793], ["Ge", 0.1673, 0.5959, 0.9427], ["O", 0.8119, 0.0259, 0.8669], ["O", 0.701, 0.3254, 0.7359], ["Nd", 0.9879, 0.1924, 0.9343], ["Nd", 0.4892, 0.1824, 0.8708], ["O", 0.1, 0.4234, 0.6681], ["O", 0.1641, 0.8169, 0.9654], ["Nd", 0.3187, 0.9936, 0.6491], ["O", 0.9381, 0.2893, 0.7653], ["O", 0.8019, 0.7564, 0.7636], ["O", 0.3959, 0.9791, 0.7353], ["Nd", 0.0118, 0.6182, 0.6713], ["O", 0.343, 0.6674, 0.6217], ["Ge", 0.8525, 0.5039, 0.7346], ["O", 0.8029, 0.5565, 0.8709], ["O", 0.2375, 0.7441, 0.9171], ["Ge", 0.6619, 0.5786, 0.8824], ["Ge", 0.7328, 0.7547, 0.9431], ["O", 0.3155, 0.6629, 0.7348], ["O", 0.8299, 0.0457, 0.7252], ["O", 0.2705, 0.7917, 0.6838], ["O", 0.5458, 0.1247, 0.6771], ["Ge", 0.9993, 0.3422, 0.6376], ["O", 0.5516, 0.372, 0.6779], ["O", 0.0466, 0.1481, 0.6771], ["Nd", 0.8168, 0.5563, 0.822], ["O", 0.5061, 0.1567, 0.9189], ["O", 0.2738, 0.1178, 0.687], ["O", 0.8384, 0.6127, 0.7082], ["O", 0.2002, 0.7748, 0.799], ["Nd", 0.9983, 0.2771, 0.7116], ["O", 0.7115, 0.1185, 0.8037], ["Ge", 0.6321, 0.1582, 0.9448], ["O", 0.6657, 0.3179, 0.9639], ["O", 0.5051, 0.512, 0.9659], ["Nd", 0.7651, 0.8003, 0.7147], ["O", 0.7344, 0.1292, 0.9151], ["O", 0.0308, 0.9373, 0.7239], ["O", 0.7983, 0.1641, 0.9663], ["Nd", 0.4008, 0.5141, 0.8403], ["O", 0.2579, 0.3686, 0.7206], ["Ge", 0.896, 0.2569, 0.802], ["O", 0.243, 0.7523, 0.8585], ["Nd", 0.4577, 0.2292, 0.7201], ["O", 0.0179, 0.8667, 0.666], ["Nd", 0.2454, 1.0, 0.9321], ["O", 0.4437, 0.5957, 0.6846], ["Ge", 0.0833, 0.0187, 0.6904], ["O", 0.4997, 0.0065, 0.9648], ["O", 0.009, 0.5126, 0.964], ["O", 0.3251, 0.1797, 0.6214], ["Nd", 0.0475, 0.8783, 0.7753], ["O", 0.9529, 0.427, 0.8164], ["O", 0.8304, 0.6936, 0.9632], ["Ge", 0.618, 0.678, 0.7724], ["O", 0.4389, 0.018, 0.8283], ["O", 0.5024, 0.9866, 0.6214], ["Nd", 0.6623, 0.0547, 0.7489], ["O", 0.6195, 0.3111, 0.8262], ["O", 0.9964, 0.9994, 0.6197], ["O", 0.0148, 0.5109, 0.7222], ["O", 0.1473, 0.3313, 0.6195], ["O", 0.8517, 0.1866, 0.6218], ["Ge", 0.1724, 0.2387, 0.8023], ["Ge", 0.6996, 0.9689, 0.8967], ["O", 0.494, 0.4125, 0.8789], ["O", 0.4902, 0.5012, 0.6216], ["O", 0.6506, 0.3202, 0.6233], ["O", 0.5153, 0.895, 0.8876], ["O", 0.0015, 0.0097, 0.9637], ["O", 0.1894, 0.1296, 0.7776], ["O", 0.9821, 0.1576, 0.814], ["Ge", 0.3818, 0.5516, 0.7194], ["O", 0.3327, 0.1814, 0.9647], ["Ge", 0.3756, 0.8327, 0.7148], ["O", 0.9324, 0.8509, 0.8207], ["Ge", 0.3329, 0.8255, 0.8258], ["O", 0.7599, 0.8388, 0.6677], ["O", 0.3211, 0.6518, 0.9649], ["Ge", 0.6498, 0.2971, 0.6613], ["O", 0.3665, 0.5902, 0.8856], ["Nd", 0.3301, 0.3674, 0.6565], ["O", 0.6346, 0.6156, 0.918], ["O", 0.6064, 0.8359, 0.7736], ["Ge", 0.8684, 0.8486, 0.6394], ["Ge", 0.5468, 0.1657, 0.801], ["O", 0.8343, 0.3655, 0.6687], ["O", 0.5956, 0.5847, 0.8039], ["Nd", 0.7246, 0.8863, 0.8246], ["Nd", 0.0782, 0.0456, 0.8637], ["O", 0.7982, 0.9003, 0.9166], ["O", 0.8419, 0.6852, 0.6225], ["O", 0.6473, 0.696, 0.8581], ["O", 0.1738, 0.3334, 0.9663], ["O", 0.4443, 0.749, 0.8233], ["O", 0.1584, 0.1765, 0.9065], ["O", 0.5523, 0.8724, 0.7075], ["O", 0.2371, 0.4231, 0.796], ["O", 0.6984, 0.8418, 0.6184], ["Nd", 0.1275, 0.5494, 0.7734], ["Nd", 0.5254, 0.8093, 0.6537], ["O", 0.6524, 0.825, 0.9654], ["O", 0.9177, 0.5828, 0.7692], ["O", 0.0005, 0.4935, 0.6206], ["O", 0.1529, 0.8104, 0.6208], ["Nd", 0.3588, 0.4195, 0.9275], ["Ge", 0.3372, 0.7345, 0.8878], ["O", 0.253, 0.2397, 0.8357], ["O", 0.5342, 0.5773, 0.7406], ["O", 0.1416, 0.4529, 0.9208]]}, "structure_after_r2scan": {"lattice_angstrom": [[9.228, 5.328, 0.0], [-9.228, 5.328, 0.0], [0.0, 0.0, 46.756]], "sites_fractional": [["Si", 0.0038, 0.5018, 0.5858], ["Si", 0.1667, 0.8288, 0.5869], ["Si", 0.0017, 0.9995, 0.5859], ["Si", 0.1651, 0.3322, 0.5854], ["Si", 0.3349, 0.6664, 0.5874], ["Si", 0.3349, 0.167, 0.5876], ["Si", 0.4992, 0.5023, 0.5888], ["Si", 0.6737, 0.8347, 0.5852], ["Si", 0.5048, 0.9963, 0.587], ["Si", 0.666, 0.3313, 0.5873], ["Si", 0.8359, 0.6673, 0.5865], ["Si", 0.8369, 0.1688, 0.5865], ["C", 0.168, 0.6651, 0.5722], ["C", 0.3351, 0.9986, 0.5738], ["C", 0.1679, 0.1657, 0.573], ["C", 0.3321, 0.4977, 0.5727], ["C", 0.5027, 0.8304, 0.5724], ["C", 0.5001, 0.3337, 0.5738], ["C", 0.6669, 0.6632, 0.5728], ["C", 0.8368, 0.003, 0.5722], ["C", 0.6681, 0.1658, 0.5733], ["C", 0.8335, 0.4989, 0.5738], ["C", 0.0008, 0.8323, 0.5724], ["C", 1.0, 0.3338, 0.5719], ["Si", 0.1676, 0.6668, 0.5324], ["Si", 0.334, 0.0002, 0.5332], ["Si", 0.1672, 0.1667, 0.5326], ["Si", 0.3338, 0.5004, 0.5327], ["Si", 0.5006, 0.833, 0.5325], ["Si", 0.5003, 0.3341, 0.5332], ["Si", 0.6665, 0.6657, 0.5327], ["Si", 0.8343, 0.0012, 0.5323], ["Si", 0.6671, 0.1666, 0.5328], ["Si", 0.8333, 0.5001, 0.5329], ["Si", 0.0005, 0.8334, 0.5324], ["Si", 0.0002, 0.3337, 0.5321], ["C", 0.1667, 0.5, 0.5189], ["C", 0.3333, 0.8333, 0.5189], ["C", 0.1667, 1.0, 0.5189], ["C", 0.3333, 0.3333, 0.5189], ["C", 0.5, 0.6667, 0.5189], ["C", 0.5, 0.1667, 0.5189], ["C", 0.6667, 0.5, 0.5189], ["C", 0.8333, 0.8333, 0.5189], ["C", 0.6667, 1.0, 0.5189], ["C", 0.8333, 0.3333, 0.5189], ["C", 0.0, 0.6667, 0.5189], ["C", 0.0, 0.1667, 0.5189], ["Si", 0.1667, 0.5, 0.4784], ["Si", 0.3333, 0.8333, 0.4784], ["Si", 0.1667, 1.0, 0.4784], ["Si", 0.3333, 0.3333, 0.4784], ["Si", 0.5, 0.6667, 0.4784], ["Si", 0.5, 0.1667, 0.4784], ["Si", 0.6667, 0.5, 0.4784], ["Si", 0.8333, 0.8333, 0.4784], ["Si", 0.6667, 1.0, 0.4784], ["Si", 0.8333, 0.3333, 0.4784], ["Si", 0.0, 0.6667, 0.4784], ["Si", 0.0, 0.1667, 0.4784], ["C", 0.1667, 0.6667, 0.4649], ["C", 0.3333, 0.0, 0.4649], ["C", 0.1667, 0.1667, 0.4649], ["C", 0.3333, 0.5, 0.4649], ["C", 0.5, 0.8333, 0.4649], ["C", 0.5, 0.3333, 0.4649], ["C", 0.6667, 0.6667, 0.4649], ["C", 0.8333, 0.0, 0.4649], ["C", 0.6667, 0.1667, 0.4649], ["C", 0.8333, 0.5, 0.4649], ["C", 0.0, 0.8333, 0.4649], ["C", 0.0, 0.3333, 0.4649], ["Si", 0.1667, 0.6667, 0.4245], ["Si", 0.3333, 0.0, 0.4245], ["Si", 0.1667, 0.1667, 0.4245], ["Si", 0.3333, 0.5, 0.4245], ["Si", 0.5, 0.8333, 0.4245], ["Si", 0.5, 0.3333, 0.4245], ["Si", 0.6667, 0.6667, 0.4245], ["Si", 0.8333, 0.0, 0.4245], ["Si", 0.6667, 0.1667, 0.4245], ["Si", 0.8333, 0.5, 0.4245], ["Si", 0.0, 0.8333, 0.4245], ["Si", 0.0, 0.3333, 0.4245], ["C", 1.0, 0.5, 0.4112], ["C", 0.1667, 0.8333, 0.4112], ["C", 0.0, 0.0, 0.4112], ["C", 0.1667, 0.3333, 0.4112], ["C", 0.3333, 0.6667, 0.4112], ["C", 0.3333, 0.1667, 0.4112], ["C", 0.5, 0.5, 0.4112], ["C", 0.6667, 0.8333, 0.4112], ["C", 0.5, 1.0, 0.4112], ["C", 0.6667, 0.3333, 0.4112], ["C", 0.8333, 0.6667, 0.4112], ["C", 0.8333, 0.1667, 0.4112], ["Si", 1.0, 0.5, 0.3707], ["Si", 0.1667, 0.8333, 0.3707], ["Si", 0.0, 0.0, 0.3707], ["Si", 0.1667, 0.3333, 0.3707], ["Si", 0.3333, 0.6667, 0.3707], ["Si", 0.3333, 0.1667, 0.3707], ["Si", 0.5, 0.5, 0.3707], ["Si", 0.6667, 0.8333, 0.3707], ["Si", 0.5, 1.0, 0.3707], ["Si", 0.6667, 0.3333, 0.3707], ["Si", 0.8333, 0.6667, 0.3707], ["Si", 0.8333, 0.1667, 0.3707], ["C", 0.1667, 0.6667, 0.3572], ["C", 0.3333, 0.0, 0.3572], ["C", 0.1667, 0.1667, 0.3572], ["C", 0.3333, 0.5, 0.3572], ["C", 0.5, 0.8333, 0.3572], ["C", 0.5, 0.3333, 0.3572], ["C", 0.6667, 0.6667, 0.3572], ["C", 0.8333, 0.0, 0.3572], ["C", 0.6667, 0.1667, 0.3572], ["C", 0.8333, 0.5, 0.3572], ["C", 0.0, 0.8333, 0.3572], ["C", 0.0, 0.3333, 0.3572], ["H", 0.1667, 0.6667, 0.3343], ["H", 0.3333, 0.0, 0.3343], ["H", 0.1667, 0.1667, 0.3343], ["H", 0.3333, 0.5, 0.3343], ["H", 0.5, 0.8333, 0.3343], ["H", 0.5, 0.3333, 0.3343], ["H", 0.6667, 0.6667, 0.3343], ["H", 0.8333, 0.0, 0.3343], ["H", 0.6667, 0.1667, 0.3343], ["H", 0.8333, 0.5, 0.3343], ["H", 0.0, 0.8333, 0.3343], ["H", 0.0, 0.3333, 0.3343], ["Si", 0.0021, 0.504, 0.9988], ["Si", 0.1657, 0.8338, 0.9989], ["Si", 0.0006, 0.003, 0.9985], ["Si", 0.1689, 0.3326, 0.0001], ["Si", 0.3301, 0.6643, 0.9996], ["Si", 0.3336, 0.1721, 0.9978], ["Si", 0.5024, 0.5067, 0.9998], ["Si", 0.6644, 0.8338, 0.0007], ["Si", 0.4977, 0.0005, 0.9999], ["Si", 0.6664, 0.3313, 0.998], ["Si", 0.8322, 0.671, 0.999], ["Si", 0.8276, 0.1678, 0.0009], ["C", 0.1657, 0.6668, 0.0136], ["C", 0.3316, 0.002, 0.0127], ["C", 0.1662, 0.1656, 0.0139], ["C", 0.3331, 0.5001, 0.0138], ["C", 0.4959, 0.8325, 0.013], ["C", 0.5013, 0.3366, 0.012], ["C", 0.6669, 0.6687, 0.0144], ["C", 0.8312, 0.0012, 0.0133], ["C", 0.6621, 0.1661, 0.0143], ["C", 0.8324, 0.5008, 0.0115], ["C", 0.9985, 0.834, 0.0129], ["C", 0.999, 0.3341, 0.0128], ["Si", 0.1668, 0.667, 0.0535], ["Si", 0.3332, 0.001, 0.0531], ["Si", 0.1672, 0.1666, 0.0535], ["Si", 0.3338, 0.5003, 0.0537], ["Si", 0.4993, 0.8333, 0.0535], ["Si", 0.5006, 0.3341, 0.0529], ["Si", 0.6672, 0.6672, 0.0539], ["Si", 0.8337, 0.0005, 0.0535], ["Si", 0.6658, 0.1669, 0.054], ["Si", 0.8334, 0.5004, 0.0528], ["Si", 0.0002, 0.834, 0.0532], ["Si", 0.0004, 0.3339, 0.0533], ["C", 0.1667, 0.5, 0.0672], ["C", 0.3333, 0.8333, 0.0672], ["C", 0.1667, 1.0, 0.0672], ["C", 0.3333, 0.3333, 0.0672], ["C", 0.5, 0.6667, 0.0672], ["C", 0.5, 0.1667, 0.0672], ["C", 0.6667, 0.5, 0.0672], ["C", 0.8333, 0.8333, 0.0672], ["C", 0.6667, 1.0, 0.0672], ["C", 0.8333, 0.3333, 0.0672], ["C", 0.0, 0.6667, 0.0672], ["C", 0.0, 0.1667, 0.0672], ["Si", 0.1667, 0.5, 0.1077], ["Si", 0.3333, 0.8333, 0.1077], ["Si", 0.1667, 1.0, 0.1077], ["Si", 0.3333, 0.3333, 0.1077], ["Si", 0.5, 0.6667, 0.1077], ["Si", 0.5, 0.1667, 0.1077], ["Si", 0.6667, 0.5, 0.1077], ["Si", 0.8333, 0.8333, 0.1077], ["Si", 0.6667, 1.0, 0.1077], ["Si", 0.8333, 0.3333, 0.1077], ["Si", 0.0, 0.6667, 0.1077], ["Si", 0.0, 0.1667, 0.1077], ["C", 0.1667, 0.6667, 0.1212], ["C", 0.3333, 0.0, 0.1212], ["C", 0.1667, 0.1667, 0.1212], ["C", 0.3333, 0.5, 0.1212], ["C", 0.5, 0.8333, 0.1212], ["C", 0.5, 0.3333, 0.1212], ["C", 0.6667, 0.6667, 0.1212], ["C", 0.8333, 0.0, 0.1212], ["C", 0.6667, 0.1667, 0.1212], ["C", 0.8333, 0.5, 0.1212], ["C", 0.0, 0.8333, 0.1212], ["C", 0.0, 0.3333, 0.1212], ["Si", 0.1667, 0.6667, 0.1616], ["Si", 0.3333, 0.0, 0.1616], ["Si", 0.1667, 0.1667, 0.1616], ["Si", 0.3333, 0.5, 0.1616], ["Si", 0.5, 0.8333, 0.1616], ["Si", 0.5, 0.3333, 0.1616], ["Si", 0.6667, 0.6667, 0.1616], ["Si", 0.8333, 0.0, 0.1616], ["Si", 0.6667, 0.1667, 0.1616], ["Si", 0.8333, 0.5, 0.1616], ["Si", 0.0, 0.8333, 0.1616], ["Si", 0.0, 0.3333, 0.1616], ["C", 1.0, 0.5, 0.1749], ["C", 0.1667, 0.8333, 0.1749], ["C", 0.0, 0.0, 0.1749], ["C", 0.1667, 0.3333, 0.1749], ["C", 0.3333, 0.6667, 0.1749], ["C", 0.3333, 0.1667, 0.1749], ["C", 0.5, 0.5, 0.1749], ["C", 0.6667, 0.8333, 0.1749], ["C", 0.5, 1.0, 0.1749], ["C", 0.6667, 0.3333, 0.1749], ["C", 0.8333, 0.6667, 0.1749], ["C", 0.8333, 0.1667, 0.1749], ["Si", 1.0, 0.5, 0.2154], ["Si", 0.1667, 0.8333, 0.2154], ["Si", 0.0, 0.0, 0.2154], ["Si", 0.1667, 0.3333, 0.2154], ["Si", 0.3333, 0.6667, 0.2154], ["Si", 0.3333, 0.1667, 0.2154], ["Si", 0.5, 0.5, 0.2154], ["Si", 0.6667, 0.8333, 0.2154], ["Si", 0.5, 1.0, 0.2154], ["Si", 0.6667, 0.3333, 0.2154], ["Si", 0.8333, 0.6667, 0.2154], ["Si", 0.8333, 0.1667, 0.2154], ["C", 0.1667, 0.6667, 0.2289], ["C", 0.3333, 0.0, 0.2289], ["C", 0.1667, 0.1667, 0.2289], ["C", 0.3333, 0.5, 0.2289], ["C", 0.5, 0.8333, 0.2289], ["C", 0.5, 0.3333, 0.2289], ["C", 0.6667, 0.6667, 0.2289], ["C", 0.8333, 0.0, 0.2289], ["C", 0.6667, 0.1667, 0.2289], ["C", 0.8333, 0.5, 0.2289], ["C", 0.0, 0.8333, 0.2289], ["C", 0.0, 0.3333, 0.2289], ["H", 0.1667, 0.6667, 0.2518], ["H", 0.3333, 0.0, 0.2518], ["H", 0.1667, 0.1667, 0.2518], ["H", 0.3333, 0.5, 0.2518], ["H", 0.5, 0.8333, 0.2518], ["H", 0.5, 0.3333, 0.2518], ["H", 0.6667, 0.6667, 0.2518], ["H", 0.8333, 0.0, 0.2518], ["H", 0.6667, 0.1667, 0.2518], ["H", 0.8333, 0.5, 0.2518], ["H", 0.0, 0.8333, 0.2518], ["H", 0.0, 0.3333, 0.2518], ["O", 0.2594, 0.001, 0.8803], ["Ge", 0.1664, 0.5781, 0.9416], ["O", 0.8228, 0.996, 0.87], ["O", 0.7325, 0.3178, 0.7354], ["Nd", 0.9862, 0.1747, 0.9348], ["Nd", 0.4859, 0.1677, 0.8687], ["O", 0.1028, 0.4069, 0.6693], ["O", 0.1659, 0.8259, 0.9648], ["Nd", 0.337, 0.9794, 0.6491], ["O", 0.9439, 0.2683, 0.7668], ["O", 0.8165, 0.7241, 0.7612], ["O", 0.4577, 0.9856, 0.7324], ["Nd", 0.0363, 0.6128, 0.6735], ["O", 0.336, 0.6678, 0.6215], ["Ge", 0.8768, 0.4988, 0.7348], ["O", 0.7973, 0.5276, 0.8708], ["O", 0.2363, 0.7254, 0.916], ["Ge", 0.657, 0.5499, 0.8825], ["Ge", 0.6827, 0.6951, 0.9461], ["O", 0.3418, 0.6726, 0.7366], ["O", 0.8458, 0.0329, 0.7249], ["O", 0.2931, 0.7867, 0.6839], ["O", 0.5675, 0.1259, 0.6754], ["Ge", 0.9944, 0.3398, 0.6388], ["O", 0.5655, 0.3668, 0.6761], ["O", 0.0776, 0.1441, 0.6807], ["Nd", 0.8229, 0.5353, 0.8225], ["O", 0.522, 0.1499, 0.9169], ["O", 0.2959, 0.103, 0.6874], ["O", 0.8656, 0.6061, 0.7076], ["O", 0.2168, 0.756, 0.7965], ["Nd", 0.0103, 0.2667, 0.7129], ["O", 0.7206, 0.1052, 0.8053], ["Ge", 0.6418, 0.1513, 0.9441], ["O", 0.6669, 0.3109, 0.9633], ["O", 0.5133, 0.5319, 0.9649], ["Nd", 0.7876, 0.7955, 0.715], ["O", 0.7391, 0.0974, 0.917], ["O", 0.0492, 0.9213, 0.7256], ["O", 0.807, 0.1685, 0.9662], ["Nd", 0.4097, 0.4999, 0.8395], ["O", 0.2401, 0.3766, 0.7327], ["Ge", 0.9049, 0.2445, 0.8039], ["O", 0.2488, 0.7339, 0.8567], ["Nd", 0.5021, 0.2147, 0.716], ["O", 0.0344, 0.8578, 0.6671], ["Nd", 0.2709, 0.9976, 0.9311], ["O", 0.416, 0.5417, 0.6859], ["Ge", 0.1074, 0.0071, 0.6928], ["O", 0.5008, 0.0053, 0.9645], ["O", 0.0116, 0.5134, 0.9635], ["O", 0.332, 0.1676, 0.6225], ["Nd", 0.0551, 0.8523, 0.7768], ["O", 0.961, 0.4162, 0.8169], ["O", 0.8196, 0.6789, 0.9641], ["Ge", 0.6401, 0.6649, 0.7724], ["O", 0.4441, 0.0021, 0.8279], ["O", 0.5104, 0.9841, 0.6212], ["Nd", 0.6929, 0.0446, 0.7531], ["O", 0.622, 0.2952, 0.8259], ["O", 0.9981, 0.9939, 0.621], ["O", 0.0382, 0.5029, 0.7223], ["O", 0.1458, 0.3248, 0.6204], ["O", 0.8519, 0.1852, 0.6219], ["Ge", 0.1751, 0.2189, 0.8044], ["Ge", 0.6959, 0.9342, 0.8982], ["O", 0.4857, 0.3865, 0.8767], ["O", 0.4823, 0.5042, 0.6232], ["O", 0.6589, 0.3256, 0.6218], ["O", 0.515, 0.8735, 0.8875], ["O", 0.9995, 0.0117, 0.9644], ["O", 0.1856, 0.0994, 0.7817], ["O", 0.9867, 0.1425, 0.817], ["Ge", 0.3853, 0.5405, 0.7223], ["O", 0.3356, 0.1817, 0.9633], ["Ge", 0.4121, 0.8291, 0.713], ["O", 0.9296, 0.8202, 0.8201], ["Ge", 0.3447, 0.8091, 0.8244], ["O", 0.7607, 0.7935, 0.6675], ["O", 0.3192, 0.6486, 0.9646], ["Ge", 0.6647, 0.2971, 0.6586], ["O", 0.3621, 0.5658, 0.8852], ["Nd", 0.3168, 0.33, 0.6563], ["O", 0.618, 0.5561, 0.9188], ["O", 0.6458, 0.8318, 0.776], ["Ge", 0.8859, 0.8365, 0.6407], ["Ge", 0.5528, 0.1499, 0.8005], ["O", 0.85, 0.3629, 0.666], ["O", 0.6089, 0.5723, 0.8044], ["Nd", 0.7326, 0.8626, 0.8268], ["Nd", 0.0853, 0.0393, 0.8651], ["O", 0.7573, 0.8336, 0.9173], ["O", 0.848, 0.6768, 0.6219], ["O", 0.6449, 0.6729, 0.8594], ["O", 0.1752, 0.3289, 0.9658], ["O", 0.4593, 0.7357, 0.8233], ["O", 0.1628, 0.1625, 0.908], ["O", 0.5715, 0.8353, 0.7028], ["O", 0.2394, 0.4044, 0.7989], ["O", 0.6995, 0.8369, 0.6192], ["Nd", 0.142, 0.5276, 0.7718], ["Nd", 0.5235, 0.7438, 0.6532], ["O", 0.6542, 0.8217, 0.9661], ["O", 0.9435, 0.5725, 0.7694], ["O", 0.0096, 0.4959, 0.621], ["O", 0.159, 0.8132, 0.621], ["Nd", 0.3487, 0.3956, 0.9251], ["Ge", 0.3375, 0.7143, 0.8866], ["O", 0.2583, 0.226, 0.8381], ["O", 0.5488, 0.5746, 0.7401], ["O", 0.1378, 0.4309, 0.9208]]}, "definitions": "The barrier for holes is the channel's valence edge less the insulator's, and that for electrons is the insulator's conduction edge less the channel's. By our own rule, the glass's valence edge passes over one filled level for every 20 anions, which in oxides usually puts it 0.2 to 0.7 eV under the highest, and with nitrogen can put it further. Its conduction edge passes over up to as many empty levels that are spread over fewer than ten atoms.", "notes_on_the_results": {"why_null": "Most of this design's stacks have no gap, so charge can cross their interfaces and pin the line-up. The mean barriers are left null, as are those of each stack with no gap."}, "run_times": ["r²SCAN and HSE06 on the channel's crystal in our DFT code (8 atoms): 8 s on 16 vCPUs (Intel Xeon).", "melt, quench and vibrations of the glass with PET-MAD, 6 runs (99 atoms): 1,148 to 1,833 s each on 4 vCPUs (AMD EPYC, Intel Xeon).", "r²SCAN relaxation of the glass in our DFT code, 6 runs (99 atoms): 255 to 538 s each on 16 vCPUs (AMD EPYC).", "levels of the glass in our DFT code, once with HSE06 and twice with dielectric-dependent PBE0, 6 runs (99 atoms): 263 to 742 s each on 16 vCPUs (AMD EPYC, Intel Xeon).", "melt and quench of the insulator on the channel with PET-MAD, 10 runs (279 atoms): 1,009 to 1,935 s each on 16 vCPUs (AMD EPYC).", "r²SCAN relaxation of the stack in our DFT code, 10 runs (375 atoms): 256 to 653 s each on 16 vCPUs (AMD EPYC, Intel Xeon)."]}